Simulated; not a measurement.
{"formula": "Sr7CaMn3Ti5O24", "space_group": "Cm", "property": "magnetic ground state among collinear orders", "method": {"name": "r²SCAN+U (U = 1.7 eV on Mn and 1.4 eV on Ti)", "program": "dft", "known_error": "On oxides and halides with a U in our tests, it told rightly whether a magnet has a net moment or is an antiferromagnet in 158 of 184, missed measured ordered moments by 0.3 μB on average, and gave an order to 10 of 11 that really have none. Its competing phases and elements may have used any of our builds. Put on one zero, their energies agreed within 0.13 meV per atom in nine of ten, but about one magnetic run in fifty ended in another state."}, "notes": ["The moments are spins alone, and a site's is that within a sphere whose radius is about 0.4 of its atom's shortest bond.", "A label such as Mn1 counts that element's sites, in the structure's order.", "In our tests on oxides, the gap in r²SCAN with a U missed measured ones by 0.5 eV on average, and was about as often too wide as too narrow."], "caution": "Some of these results are doubtful; see the notes after them.", "values": {"magnetic_order": "antiferromagnetic", "kind_of_order_is_decided_in_this_method": true, "net_moment_μB_per_formula_unit": 0.0, "site_moments_μB": {"Mn1": [2.55, -2.55], "Mn2": [2.55, -2.55]}, "list_of_orders": [{"order": "the ground state's order (spins opposed in all of the Mn1–Mn2 pairs at 3.86 Å, all at 3.88 Å and all of the Mn1–Mn1 pairs at 7.70 Å)", "energy_meV_per_magnetic_atom": -22}, {"order": "spins opposed in all of the Mn1–Mn2 pairs at 3.86 Å, all at 3.88 Å and none of the Mn1–Mn1 pairs at 7.70 Å", "energy_meV_per_magnetic_atom": -22}, {"order": "spins opposed in half of the Mn1–Mn2 pairs at 3.86 Å, all at 3.88 Å and none of the Mn1–Mn1 pairs at 7.70 Å", "energy_meV_per_magnetic_atom": -20}, {"order": "parallel spins", "energy_meV_per_magnetic_atom": 0}]}, "structure": {"cell": {"a": 10.941, "b": 10.918, "c": 7.707, "beta": 90.02}, "sites": [["Sr", "2a", 0, 0, 0], ["Sr", "2a", -0.0009, 0, 0.4917], ["Sr", "2a", 0.4951, 0, 0.4925], ["Sr", "4b", 0.2473, 0.2485, -0.0001], ["Sr", "4b", 0.2464, 0.2488, 0.4918], ["Ca", "2a", 0.4921, 0, 0.0075], ["Mn", "2a", 0.2475, 0, 0.2455], ["Mn", "4b", 0.4969, 0.2492, 0.2454], ["Ti", "2a", 0.2476, 0, 0.7474], ["Ti", "2a", 0.7456, 0, 0.2455], ["Ti", "2a", 0.7456, 0, 0.747], ["Ti", "4b", 0.497, 0.2489, 0.7476], ["O", "2a", 0.2579, 0, 0.4901], ["O", "2a", 0.2378, 0, 1.001], ["O", "2a", 0.7238, 0, 0.9967], ["O", "2a", 0.7628, 0, 0.4934], ["O", "4b", 0.1196, 0.3731, 0.2622], ["O", "4b", 0.1226, 0.3741, 0.7265], ["O", "4b", 0.1231, 0.125, 0.2562], ["O", "4b", 0.1231, 0.1251, 0.7368], ["O", "4b", 0.3725, 0.3747, 0.7638], ["O", "4b", 0.3738, 0.1233, 0.7583], ["O", "4b", 0.3738, 0.3727, 0.2273], ["O", "4b", 0.3748, 0.1223, 0.2289], ["O", "4b", 0.511, 0.2437, 1.0004], ["O", "4b", 0.4829, 0.253, 0.4901]], "relaxed_in": "r²SCAN+U (U = 1.7 eV on Mn and 1.4 eV on Ti)", "starting_structure": "a calculated one from the Materials Project"}, "ground_state": {"method": "r²SCAN+U", "program": "dft", "energy_above_hull_meV_per_atom": 18}, "notes_on_the_results": {"notes": ["By their coarse meshes of k-points, the list's energies can be several meV off.", "Spins are opposed in all of the Mn1–Mn2 pairs at 3.85 Å and in all at 3.87 Å. The pairs that O bridges at over 140° are Mn–O–Mn at 3.85 Å (172°) and 3.87 Å (175°), all opposed.", "This is the lowest state found from 18 collinear starts. The list's distances and energies, per Mn, are from rougher runs with fewer k-points, on the structure relaxed from parallel spins. With the two compared states relaxed and with the full k-points, this state lies 27 meV per Mn below parallel spins. The list leaves out further states, from −17.5 up."]}}